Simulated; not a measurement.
{"formula": "Hf2Fe5GeB2", "space_group": "P4/mbm", "property": "relaxed structure and formation energy", "method": {"name": "r²SCAN", "program": "dft", "known_error": "On magnetic metals in our tests, it missed measured formation enthalpies by 0.08 eV per atom and volumes by 2% on average. Its competing phases and elements may have used any of our builds. Put on one zero, their energies agreed within 0.13 meV per atom in nine of ten, but about one magnetic run in fifty ended in another state."}, "notes": ["A learned potential took the relaxation's first steps, and DFT finished it. No distortion of lower symmetry was looked for, except any that an order of spins or orbitals brings, so the crystal may be unstable against one.", "The values with spin–orbit coupling rest on a further run, with no atom moved and the spins started along c. All the others leave it out.", "The hull is built from a list of measured and predicted phases of these elements, in the same method. Most of those were relaxed by a learned potential and then loosely by DFT, which in a few left the potential's cell as it was.", "In our tests the cohesive energies of 22 transition metals missed by 0.4 eV per atom on average, and a compound carries its elements' errors in proportion.", "The states at the Fermi level are averaged over about 0.1 eV.", "A label such as Fe1 counts that element's sites, in the structure's order.", "Our list of phases has no other structure of this formula, so none was compared.", "r²SCAN puts the magnetic metals Cr, Fe and Co too low in energy beside many of their compounds, so one that has been made can seem unstable, most of all where that element is among its competing phases. In our tests, the formation energies of CoSb, Co₂P, Zr₂Co, HfCo₂, FeGe, FeSi and Cr₃Si lay about 0.1 to 0.2 eV per atom above measured ones, but those of Pt's alloys with Cr or Fe (CrPt₃, FePt, FePt₃ and Fe₃Pt) lay about as far below.", "r²SCAN can give a metal moments that are too large, or that the real one lacks, and can choose the wrong order."], "caution": "Some of these results are doubtful; see the notes after them.", "structure": {"cell": {"a": 8.689, "c": 3.084}, "sites": [["Hf", "4g", 0.1789, 0.6789, 0], ["Fe", "2c", 0, 0.5, 0.5], ["Fe", "8j", 0.0634, 0.2221, 0.5], ["Ge", "2a", 0, 0, 0], ["B", "4g", 0.381, 0.881, 0]], "relaxed_in": "r²SCAN", "before_relaxation": {"source": "a calculated one from the Alexandria database", "space_group": "P4/mbm", "cell": {"a": 8.767, "c": 2.967}, "sites": [["Hf", "4g", 0.1758, 0.6758, 0], ["Fe", "2c", 0, 0.5, 0.5], ["Fe", "8j", 0.0674, 0.2185, 0.5], ["Ge", "2a", 0, 0, 0], ["B", "4g", 0.3793, 0.8793, 0]]}}, "values": {"formation_energy_eV_per_atom": -0.292, "energy_above_hull_meV_per_atom": 196, "cohesive_energy_eV_per_atom": 5.52, "band_gap_eV": 0.0, "states_at_fermi_level_per_eV_per_atom": 0.45, "unenhanced_sommerfeld_coefficient_mJ_per_K2_per_mol_of_atoms": 1.06, "density_g_per_cm3": 10.42, "volume_Å3_per_atom": 11.64, "magnetic_order": "ferrimagnetic", "kind_of_order_is_decided_in_this_method": false, "net_moment_μB_per_formula_unit": 2.47, "formation_energy_with_spin_orbit_eV_per_atom": -0.296, "band_gap_with_spin_orbit_eV": 0.0, "states_at_fermi_level_with_spin_orbit_per_eV_per_atom": 0.45, "dimensions_of_bonding": 3, "is_polar": false, "nearest_neighbours_Å": {"Fe–B": 2.13, "Hf–B": 2.48, "Fe–Ge": 2.53}, "neighbours": {"Hf": "3 B (1 at 2.48 and 2 at 2.64 Å), 10 Fe (2 at 2.69, 4 at 2.74 and 4 at 2.75 Å), 2 Hf at 3.08 Å and 2 Ge at 3.19 Å", "Fe1": "4 B at 2.13 Å, 4 Fe at 2.48 Å and 4 Hf at 2.69 Å", "Fe2": "2 B at 2.13 Å (93° apart), 4 Fe (1 at 2.48, 1 at 2.64 and 2 at 2.84 Å), 2 Ge at 2.53 Å and 4 Hf (2 at 2.74 and 2 at 2.75 Å)", "Ge": "8 Fe at 2.53 Å, 2 Ge at 3.08 Å and 4 Hf at 3.19 Å", "B": "6 Fe at 2.13 Å and 3 Hf (1 at 2.48 and 2 at 2.64 Å)"}, "lowest_mixture_of_other_formulas": [{"formula": "Fe", "share_of_atoms": 0.4}, {"formula": "HfB2", "space_group": "P6/mmm", "share_of_atoms": 0.3, "formation_energy_eV_per_atom": -1.07, "structure_is_from": "the Materials Project"}, {"formula": "HfFeGe", "space_group": "Pnma", "share_of_atoms": 0.3, "formation_energy_eV_per_atom": -0.557, "structure_is_from": "our own calculations"}], "energy_above_that_mixture_meV_per_atom": 196}, "notes_on_the_results": {"notes": ["The formation energy is relative to hcp Hf, ferromagnetic bcc Fe, diamond Ge and α-rhombohedral B.", "The magnetic order is undecided, since the lowest states are too close to rank with confidence.", "In its magnetic order, a distortion strains the crystal by up to 1.2% and shifts atoms by up to 0.09 Å, which is averaged out in the structure that is given."]}, "run_times": {"relaxation_and_ground_state": ["The learned potential PET-OMat, first guess at the structure, which DFT may not use (20 atoms): 13 s on 4 vCPUs (AMD EPYC).", "r²SCAN single point, 3 runs (20 atoms): from 19 s (224 k-points, light settings) to 37 s (40 k-points, spin-polarised) on 4 vCPUs, summing to 81 s.", "r²SCAN single point, 91 runs (spin-polarised): from 11 s (20 atoms, 162 k-points, light settings) to 4.2 min (20 atoms, 224 k-points, light settings) on 16 vCPUs, summing to 85 min.", "r²SCAN relaxation, 8 runs (20 atoms, spin-polarised): from 33 s (162 k-points, 6 steps) to 2.5 min (162 k-points, 9 steps) on 16 vCPUs, summing to 8.7 min.", "r²SCAN single point, 4 runs (spin-polarised, light settings): from 42 s (20 atoms, 162 k-points) to 4.4 min (40 atoms, 128 k-points) on 16 vCPUs, summing to 9.2 min.", "r²SCAN single point, 2 runs (spin-polarised, light settings): 4.5 min (20 atoms, 224 k-points) and 8.7 min (40 atoms, 128 k-points) on 32 vCPUs.", "r²SCAN single point, with its SCF unconverged, 2 runs (spin-polarised, light settings): 8.1 min (20 atoms, 224 k-points) and 8.5 min (40 atoms, 128 k-points) on 16 vCPUs (AMD EPYC).", "r²SCAN relaxation, 2 runs (40 atoms, 90 k-points, spin-polarised): 11 min (8 steps) and 12 min (7 steps) on 16 vCPUs (AMD EPYC).", "r²SCAN single point with band energies (20 atoms, 352 k-points, bands at 195 k-points, spin-polarised): 86 s on 16 vCPUs (AMD EPYC).", "r²SCAN single point with density of states (20 atoms, 108 k-points, 864-point k-mesh for the density of states, spin-polarised): 48 s on 16 vCPUs (AMD EPYC).", "r²SCAN+SOC single point with density of states (20 atoms, 108 k-points, 864-point k-mesh for the density of states): 2.4 min on 16 vCPUs (AMD EPYC).", "Together these used 46 vCPU-hours."]}}